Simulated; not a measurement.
{"formula": "MgMoO4·H2O", "space_group": "P-1", "property": "spin–orbit splittings at the band edges", "method": {"name": "r²SCAN with spin–orbit coupling", "program": "dft", "known_error": "In our tests on 11 semiconductors with no atom heavier than tellurium, r²SCAN's split-off energies were typically 5% under the measured ones (in Carrier and Wei, arXiv:cond-mat/0403409), while its gaps are usually too narrow, and its spin splittings have had only one test against measurement (Sakano et al., arXiv:1205.3005)."}, "notes": ["The bands, and so the gap, were made self-consistent with spin–orbit coupling, with no atom moved.", "The crystal has an inversion, which with time reversal keeps every level twofold, so no band's spins are split.", "Coordinates of k are in the reciprocal axes of the conventional cell.", "The remaining notes are on the crystal's structure and ground state.", "In a wide-gap oxide of Ti, V, Nb, Ta, Mo or W, the gap in r²SCAN is typically 0 to 15% below the measured edge of absorption, by our tests."], "structure": {"cell": {"a": 5.656, "b": 5.832, "c": 6.889, "alpha": 100.8, "beta": 95.12, "gamma": 106.34}, "sites": [["Mg", "2i", 0.1405, 0.2092, 0.1937], ["Mo", "2i", 0.2449, 0.3787, 0.7489], ["O", "2i", 0.1202, 0.1386, 0.8758], ["O", "2i", 0.1428, 0.2687, 0.4944], ["O", "2i", 0.1425, 0.6342, 0.8303], ["O", "2i", 0.4085, 0.0295, 0.2173], ["O", "2i", 0.4243, 0.5292, 0.2066], ["H", "2i", 0.3691, 0.8525, 0.1895], ["H", "2i", 0.424, 0.9057, 0.8126]], "relaxed_in": "r²SCAN", "starting_structure": "a measured one from the Crystallography Open Database"}, "values": {"r²SCAN_gap_without_the_coupling_eV": 4.58, "r²SCAN_gap_with_the_coupling_eV": 4.58, "valence_top_at": "near k = (0.08, 0.17, −0.21)", "conduction_bottom_at": "near k = (0.46, −0.42, 0.08)", "valence_spin_splitting_meV": 0, "valence_spin_splitting_coefficient_α_eV_Å": 0, "conduction_spin_splitting_meV": 0, "conduction_spin_splitting_coefficient_α_eV_Å": 0}, "ground_state": {"method": "r²SCAN", "program": "dft", "energy_above_hull_meV_per_atom": 0, "magnetic_order": "none"}, "notes_on_the_results": {"notes": ["Without the coupling, neither edge is a threefold level that lies clear of the other bands, so no split-off energy is given."]}, "run_times": {"this_property": ["r²SCAN+SOC single point with band energies (18 atoms, 48 k-points, with a search for the band edges over many further k-points): 10 s on 16 vCPUs (AMD EPYC)."]}}